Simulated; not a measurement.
{"formula": "TaNb12Au3", "space_group": "Pmmm", "property": "optical response and colour of a metal", "method": {"name": "r²SCAN", "program": "dft", "known_error": "In our tests on 21 metals, its reflectance near 633 nm missed the measured one by 4 percentage points in the median, but by 19 to 28 in copper, TiN and AuAl₂, and in an earlier test by 38 in VN."}, "notes": ["The spectrum is that of independent particles, without local fields or spin–orbit coupling. The free electrons' damping isn't calculated, but taken as 0.1 eV. The transitions between bands are smeared by 0.1 eV, and their lifetimes, which would smooth peaks and dips, are left out.", "A reflectance is a flat surface's at normal incidence, and the colour is that of its mirror reflection in daylight. They and ε are means over polarisations. The film is free-standing and has that mean ε, and the sunlight is AM1.5G. The sphere is far smaller than the wavelength, and a value for a range is a mean over photon energy.", "The lowest plasmon is taken as the first energy at which ε₁ rises through zero with an ε₂ under 2, or under 5 if that zero is sharp. The strongest peak of energy loss can lie far higher. Over 8 eV ε₁ often grazes zero, so the plasmon can be many eV wide, and another zero could have counted. Its energy hasn't been tested against measurement."], "values": {"unscreened_plasma_energy_of_free_electrons_eV": 2.4, "least_unscreened_plasma_energy_over_polarisations_eV": 2.22, "polarisation_of_plasmon_and_onset": "along a", "lowest_plasmon_eV": 20.54, "interband_onset_eV": null, "reflectance_percent": {"450 nm": 62, "550 nm": 64, "633 nm": 66, "650 nm": 66}, "permittivity_at_633_nm": {"ε1": -8.6, "ε2": 31}, "interband_ε2": {"0.5 eV": 136, "0.75 eV": 87, "1 eV": 73, "1.25 eV": 53, "1.5 eV": 42, "2 eV": 31, "3 eV": 16, "5 eV": 11}, "plasmonic_quality_−ε1/ε2_at_633_nm": 0.28, "colour_CIELAB": {"L*": 84, "a*": 0, "b*": 2, "C*": 2}, "sunlight_absorbed_by_an_opaque_piece_percent": 32, "daylight_through_a_10_nm_film_percent": 15, "width_of_hyperbolic_range_eV": 0.0, "absorption_of_a_small_sphere_in_water_um2_per_um3": {"400 to 700 nm": 12, "700 to 1350 nm": 3.0}, "mean_interband_ε2_from_800_to_2500_nm": 73}, "structure": {"cell": {"a": 5.235, "b": 5.236, "c": 10.454}, "sites": [["Ta", "1a", 0, 0, 0], ["Nb", "2k", 0.2454, 0.5, 0], ["Nb", "2l", 0.2504, 0.5, 0.5], ["Nb", "2s", 0.5, 0, 0.1271], ["Nb", "2s", 0.5, 0, 0.3783], ["Nb", "4u", 0, 0.2471, 0.2489], ["Au", "1c", 0, 0, 0.5], ["Au", "2t", 0.5, 0.5, 0.2504]], "relaxed_in": "r²SCAN", "starting_structure": "a guess, made by putting other elements into another crystal's structure, and relaxing or resizing it with learned potentials"}, "ground_state": {"method": "r²SCAN", "program": "dft", "energy_above_hull_meV_per_atom": 0, "magnetic_order": "none"}, "notes_on_the_results": {"notes": ["The free electrons' plasma energy is 2.40 eV (2.7 along a, 2.2 along b and 2.2 along c). The plasmon is given for light polarised along a, where the crystal conducts best. With the transitions between bands, the lowest plasmon lies at 20.54 eV, where that polarisation's ε₁ rises through zero and ε₂, with the free electrons' part, is 0.81.", "For light polarised along a, the ε₂ of the transitions between bands is already over 1 at 0.3 eV, the lowest energy that is looked at, so no onset is given. A clear window, in which it stays under 1 just above the plasmon, is looked for only where the plasmon lies under 5 eV.", "At 633 nm, depending on the polarisation, it reflects 67% along a, 65% along b and 65% along c, a contrast of 3 points by the unrounded values.", "The absorption of a small sphere of it in water has no strong, clear peak between 0.5 and 5 eV, but rises to 49 μm² per μm³ by 5 eV. The sphere's plasmon needs ε₁ near −3.5 and a small ε₂.", "From 0.3 eV, the lowest energy that is looked at, to 0.61 eV, ε₁ is negative for one polarisation and positive for another. But to count as hyperbolic it has to be larger in size than ε₂ in both, and no such range is 0.05 eV wide. Within that stretch it comes nearest at 0.45 eV, where ε is −64 + 161i along a, 9.3 + 158i along b and −20 + 159i along c."]}, "run_times": {"this_property": ["r²SCAN single point with independent-particle optics (16 atoms, 216 k-points, 264 bands, k·p interpolation between the k-points): 3.3 min on 4 vCPUs (AMD EPYC)."]}}